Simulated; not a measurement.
{"formula": "Y3Pd", "space_group": "Pnma", "property": "surface energy and work function", "of": {"face": "(1 0 0)", "termination": "2 Y, with Pd at 0.43 Å beneath it as cut"}, "method": {"name": "r²SCAN on a slab", "program": "dft", "known_error": "In our r²SCAN tests on four faces of Fe and Ni, work functions were 0.25 to 1.0 eV too low, and Fe's mean surface energy matched measurement; other magnets' are untested."}, "notes": ["The slab was started in the crystal's magnetic order, and no other was tried at the face.", "The surface stress is rough: in our test on one face of a metal, it went from 0.8 to 1.9 N/m with the mesh and the thickness.", "The cut breaks 12.5 Y–Y (3.62 to 3.66 Å) and 9.4 Y–Pd (2.81 to 2.92 Å) bonds per nm², for the two new faces together.", "The slab is bare and stoichiometric. A learned potential (PET-OMat) chose its cut and starting positions, from which r²SCAN relaxed it. A reconstruction may have been missed, and no other thickness was tried."], "caution": "Some of these results are doubtful; see the notes after them.", "values": {"surface_energy_J_per_m2": 1.25, "work_function_eV": 2.76, "tensile_surface_stress_averaged_over_directions_N_per_m": 1.5, "outer_atoms_move_out_from_slab_middle_A": {"Y": -0.26}}, "structure": {"cell": {"a": 7.077, "b": 9.902, "c": 6.452}, "sites": [["Y", "4c", 0.0308, 0.25, 0.1393], ["Y", "8d", 0.1752, 0.0633, 0.6766], ["Pd", "4c", 0.3849, 0.25, 0.941]], "relaxed_in": "r²SCAN", "starting_structure": "a calculated one from the Materials Project", "slab": {"atoms": 32, "thickness_A": 14.2, "surface_cell": {"a": 6.45, "b": 9.9, "gamma": 90.0}}}, "ground_state": {"method": "r²SCAN", "program": "dft", "energy_above_hull_meV_per_atom": 0, "magnetic_order": "ferromagnetic"}, "notes_on_the_results": {"notes": ["Relaxing moves Pd atoms by up to 1.8 Å, so the values are of a face that has rearranged, and may no longer end as it was cut.", "Another cut of this face gives 1.13 J/m².", "The remaining notes are on the crystal's structure and ground state.", "DFT often gives a metal weak moments that the real one lacks, so this one's may not be real."]}, "run_times": {"this_property": ["The learned potential PET-OMat, first guess at the structure, which DFT may not use (16 atoms): 11 s on 4 vCPUs (AMD EPYC).", "The learned potential PET-OMat, screening and relaxations of candidate slabs, 4 runs (at most 96 atoms): from 52 s (1 face) to 3.5 min (14 faces) on 16 vCPUs (AMD EPYC), summing to 6.3 min.", "r²SCAN relaxation in a fixed cell, 4 runs (32 atoms, spin-polarised, cell with vacuum): from 3.5 min (24 k-points, 5 steps) to 8.0 min (24 k-points, 6 steps) on 16 vCPUs (AMD EPYC), summing to 19 min.", "r²SCAN single point, 7 runs (spin-polarised): from 1.8 min (16 atoms, 540 k-points) to 9.6 min (32 atoms, 54 k-points, cell with vacuum) on 16 vCPUs (AMD EPYC), summing to 31 min.", "Together these used 15 vCPU-hours.", "These runs were for 4 cuts of its faces together."]}}